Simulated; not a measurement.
{"formula": "Rb2CuVS4", "space_group": "Fddd", "property": "an insulator's quasiparticle gap, as photoemission measures it", "method": {"name": "G₀W₀, starting from the crystal as relaxed in r²SCAN+rVV10", "program": "dft", "settings": {"start": "PBE"}, "as_run": ["G₀W₀ from PBE, by the DFT code, on the structure that r²SCAN+rVV10 relaxed in the DFT code, with the screening's full dependence on frequency and without spin–orbit coupling or phonons."], "by_quantity": ["band gap, least direct gap: G₀W₀ from PBE"], "in_general": "One step of many-body perturbation theory corrects a starting functional's band edges for screened exchange and correlation. Excitons, phonons and spin–orbit coupling, which usually lower absorption edges, are left out. Started from r²SCAN it averaged 0.1 eV above 24 simple solids' measured gaps, and started from HSE06 0.3, scattering by 0.2. From r²SCAN, shallow filled d levels left gaps too narrow, by 1.4 eV in CuCl and 0.5 in ZnO, probably partly because our basis is incomplete. The DFT code calculates the quasiparticle levels. Our own scripts extrapolate them in plane waves and k-points, interpolate the corrections onto the crystal's denser bands, and for heavy atoms may estimate spin–orbit coupling from its effect in r²SCAN.", "caveats": ["One step of GW depends on its start. From PBE it usually leaves gaps too narrow, most with shallow filled d levels, or where it more than doubles PBE's gap."]}, "notes": ["G₀W₀ from PBE, by the DFT code, on the structure that r²SCAN+rVV10 relaxed in the DFT code, with the screening's full dependence on frequency and without spin–orbit coupling or phonons."], "caution": "Some of these results are doubtful; see the notes after them.", "structure": {"origin_choice": 2, "cell": {"a": 5.405, "b": 13.221, "c": 23.186}, "sites": [["Rb", "16g", 0.125, 0.125, 0.4462], ["Cu", "8a", 0.125, 0.125, 0.125], ["V", "8b", 0.125, 0.125, 0.625], ["S", "32h", 0.1073, 0.2801, 0.9286]], "relaxed_in": "r²SCAN+rVV10", "starting_structure": "a measured one from the Crystallography Open Database"}, "values": {"band_gap_by_G₀W₀_from_PBE_in_eV": 2.57, "least_direct_gap_by_G₀W₀_from_PBE_in_eV": 2.81, "excess_of_the_least_direct_gap_over_the_band_gap_by_G₀W₀_from_PBE_in_eV": 0.24}, "notes_on_the_results": {"notes": ["Band gap by G₀W₀: 2.57 eV, indirect, from a point near k = (0.51, 0, 0.26) to Γ. The least direct gap is 2.81 eV, at a point near k = (0.47, 0, 0). Here k is in the reciprocal axes of the conventional cell.", "In PBE, G₀W₀'s two edge states lie 1.28 eV apart. With bare exact exchange in place of PBE's exchange and correlation they would lie 11.9 eV apart, so screening takes back 9.3 eV. The quasiparticles' weights Z are 0.70 at the top and 0.69 at the bottom.", "Convergence: 40 k-points, with the screening and the empty bands cut off at 100 eV, give an unconverged 2.88 eV. Extrapolating the mesh, from 15 and 40 points, changes that by 0.00 eV. Extrapolating the basis, by runs with harder PAW files and cutoffs of up to 260 eV on a coarser mesh, and by a remainder that is fitted to higher cutoffs in small cells, changes it by −0.31 eV. An edge lies between the mesh's points, where the correction is interpolated. The numerical error is about ±0.07 eV, mostly from the basis."], "on_the_method": {"caveats": ["An edge lies between the mesh's points, where the correction is interpolated. The numerical error is about ±0.07 eV, mostly from the basis."], "uncertainty_of_the_calculation": {"band gap": "0.07 eV"}}}, "run_times": {"this_calculation": ["G₀W₀@PBE quasiparticle energies with their ground state, 2 runs (16 atoms): 3.2 min (3 k-points, 2,067 bands, 165 eV screening cutoff) and 4.8 min (15 k-points, 1,015 bands, 100 eV screening cutoff) on 16 vCPUs.", "G₀W₀@PBE quasiparticle energies with their ground state, 2 runs (16 atoms): 11 min (3 k-points, 4,017 bands, 260 eV screening cutoff) and 12 min (40 k-points, 1,015 bands, 100 eV screening cutoff) on 60 vCPUs (AMD EPYC).", "G₀W₀@PBE quasiparticle energies with their ground state, 2 runs (16 atoms, 3 k-points): 74 s (1,015 bands, 100 eV screening cutoff) and 4.5 min (1,086 bands, 105 eV screening cutoff) on 4 vCPUs (AMD EPYC).", "r²SCAN+rVV10 single point with band energies (16 atoms, 20 k-points, bands at 4 k-points): 8 s on 4 vCPUs (AMD EPYC).", "r²SCAN single point (16 atoms, 20 k-points): 7 s on 4 vCPUs (AMD EPYC).", "r²SCAN single point (16 atoms, 160 k-points): 9 s on 16 vCPUs (AMD EPYC).", "r²SCAN single point with band energies (16 atoms, 20 k-points, bands at 44 k-points): 10 s on 16 vCPUs (AMD EPYC).", "r²SCAN single point with band energies, 4 runs (16 atoms, 20 k-points): from 7 s (bands at 7 k-points) to 11 s (bands at 29 k-points) on 4 vCPUs (AMD EPYC), summing to 32 s.", "r²SCAN+SOC single point with band energies (16 atoms, 20 k-points, with a search for the band edges over many further k-points): 23 s on 16 vCPUs (AMD EPYC).", "Together these used 25 vCPU-hours."]}}